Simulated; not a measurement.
{"formula": "Mg3RhSn", "space_group": "Cmcm", "property": "relaxed structure and formation energy", "method": {"name": "r²SCAN", "program": "dft", "known_error": "On alloys and other crystals with few anions or none in our tests, it missed measured formation enthalpies by 0.05 eV per atom and volumes by 1.5% on average. Its competing phases and elements may have used one too. Put on one zero, their energies agreed within 0.13 meV per atom in nine of ten, but about one magnetic run in fifty ended in another state."}, "notes": ["A learned potential took the relaxation's first steps, and DFT finished it. No distortion of lower symmetry was looked for, except any that an order of spins or orbitals brings, so the crystal may be unstable against one.", "The values with spin–orbit coupling rest on a further run, with no atom moved. All the others leave it out.", "The hull is built from a list of measured and predicted phases of these elements, in the same method. Most of those were relaxed by a learned potential and then loosely by DFT, which in a few left the potential's cell as it was.", "In our tests the cohesive energies of 22 transition metals missed by 0.4 eV per atom on average, and a compound carries its elements' errors in proportion.", "The states at the Fermi level are averaged over about 0.1 eV.", "A label such as Mg1 counts that element's sites, in the structure's order.", "The formation energy is relative to hcp Mg, fcc Rh and grey Sn.", "Our list of phases has no other structure of this formula, so none was compared.", "r²SCAN puts grey tin, the reference for Sn, about 0.1 eV per atom too far below white tin, the metal (against the real difference in Mehl et al., arXiv:2010.07168). So a metal's formation energy can be about 0.1 eV too high for each Sn atom, as our fit to measured intermetallics also finds, with a wide scatter. That changes its energy above the hull only where elemental Sn is a competing phase."], "structure": {"cell": {"a": 4.456, "b": 9.902, "c": 8.832}, "sites": [["Mg", "4c", 0, 0.4175, 0.25], ["Mg", "8f", 0, 0.2999, 0.5882], ["Rh", "4c", 0, 0.1429, 0.25], ["Sn", "4a", 0, 0, 0]], "relaxed_in": "r²SCAN", "before_relaxation": {"source": "a calculated one from the Alexandria database", "space_group": "Cmcm", "cell": {"a": 4.466, "b": 9.993, "c": 8.9}, "sites": [["Mg", "4c", 0, 0.4177, 0.25], ["Mg", "8f", 0, 0.2982, 0.5885], ["Rh", "4c", 0, 0.144, 0.25], ["Sn", "4a", 0, 0, 0]]}}, "values": {"formation_energy_eV_per_atom": -0.396, "energy_above_hull_meV_per_atom": 2, "cohesive_energy_eV_per_atom": 3.16, "band_gap_eV": 0.0, "states_at_fermi_level_per_eV_per_atom": 0.4, "unenhanced_sommerfeld_coefficient_mJ_per_K2_per_mol_of_atoms": 0.95, "density_g_per_cm3": 5.02, "volume_Å3_per_atom": 19.48, "magnetic_order": "none", "formation_energy_with_spin_orbit_eV_per_atom": -0.395, "band_gap_with_spin_orbit_eV": 0.0, "states_at_fermi_level_with_spin_orbit_per_eV_per_atom": 0.4, "dimensions_of_bonding": 3, "is_polar": false, "nearest_neighbours_Å": {"Rh–Sn": 2.62, "Mg–Rh": 2.71}, "neighbours": {"Mg1": "3 Rh (1 at 2.72 and 2 at 3.15 Å), 8 Mg (2 at 3.14, 2 at 3.21 and 4 at 3.41 Å) and 4 Sn at 3.24 Å", "Mg2": "2 Rh at 2.71 Å, 7 Mg at 2.86 to 3.41 Å and 3 Sn (1 at 3.07 and 2 at 3.08 Å) [1 more Rh at 3.37 Å]", "Rh": "2 Sn at 2.62 Å and 7 Mg (4 at 2.71, 1 at 2.72 and 2 at 3.15 Å)", "Sn": "2 Rh at 2.62 Å (180° apart) and 10 Mg (2 at 3.07, 4 at 3.08 and 4 at 3.24 Å) [distorted cuboctahedron]"}, "lowest_mixture_of_other_formulas": [{"formula": "Mg2RhSn", "space_group": "P6_3/mmc", "share_of_atoms": 0.4, "formation_energy_eV_per_atom": -0.479, "structure_is_from": "OQMD"}, {"formula": "Mg2Rh", "space_group": "I4/mmm", "share_of_atoms": 0.3, "formation_energy_eV_per_atom": -0.429, "structure_is_from": "the Materials Project"}, {"formula": "Mg2Sn", "space_group": "Fm-3m", "share_of_atoms": 0.3, "formation_energy_eV_per_atom": -0.26, "structure_is_from": "the Materials Project"}], "energy_above_that_mixture_meV_per_atom": 2}, "notes_on_the_results": {"notes": ["The relaxed crystal is itself among the listed phases, one from Alexandria.", "No lower state came from starting with parallel or opposed spins."]}, "run_times": {"relaxation_and_ground_state": ["The learned potential PET-MAD, first guess at the structure, which DFT may not use (10 atoms): 12 s on 4 vCPUs (AMD EPYC).", "r²SCAN single point, 7 runs (10 atoms): from 9 s (180 k-points, light settings) to 29 s (180 k-points, spin-polarised, light settings) on 4 vCPUs (AMD EPYC), summing to 1.9 min.", "r²SCAN single point, 4 runs (20 atoms, spin-polarised, light settings): from 10 s (90 k-points) to 18 s (96 k-points) on 16 vCPUs (AMD EPYC), summing to 57 s.", "r²SCAN relaxation, 2 runs (10 atoms): 11 s (192 k-points, 7 steps) and 16 s (450 k-points, 4 steps) on 16 vCPUs (AMD EPYC).", "r²SCAN single point with band energies (10 atoms, 240 k-points, bands at 222 k-points): 12 s on 16 vCPUs (AMD EPYC).", "r²SCAN single point with density of states (10 atoms, 108 k-points, 864-point k-mesh for the density of states): 9 s on 16 vCPUs (AMD EPYC).", "r²SCAN+SOC single point with density of states (10 atoms, 108 k-points, 864-point k-mesh for the density of states): 22 s on 16 vCPUs (AMD EPYC).", "Together these used 42 vCPU-minutes."]}}